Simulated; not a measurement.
{"formula": "ThRhGa", "space_group": "P-62m", "property": "Raman spectrum", "method": {"name": "harmonic modes at Γ, from force constants by perturbation theory in r²SCAN", "program": "The DFT code, with our own scripts for the modes and their symmetries", "known_error": "In our tests on 8 metals, half of 23 measured Raman lines were met within 2.1%, but three were 13 to 15% off."}, "notes": ["The lines' areas aren't calculated.", "The k-points can move a metal's low modes far: in our tests a denser mesh raised one by half in one metal, and made a large imaginary one real in another.", "The vibrations are calculated without spin–orbit coupling, which can shift them with such heavy atoms."], "caution": "Some of these results are doubtful; see the notes after them.", "structure": {"cell": {"a": 7.183, "c": 4.092}, "sites": [["Th", "3f", 0.4154, 0, 0], ["Rh", "1a", 0, 0, 0], ["Rh", "2d", "1/3", "2/3", 0.5], ["Ga", "3g", 0.7664, 0, 0.5]], "relaxed_in": "r²SCAN", "starting_structure": "a calculated one from the Materials Project"}, "values": {"lines_allowed_by_symmetry": 10, "strongest_line_cm-1": null, "strongest_line_percent_of_area": null, "strongest_line_efficiency_1e-9_per_cm_per_sr": null, "total_efficiency_1e-9_per_cm_per_sr": null, "lines": [{"frequency_cm-1": 75, "symmetry": "E″", "kinetic_energy_and_motion": "Th 100%"}, {"frequency_cm-1": 78, "symmetry": "E′", "kinetic_energy_and_motion": "Rh 50%, Th 35%"}, {"frequency_cm-1": 82, "symmetry": "A1′", "kinetic_energy_and_motion": "Th 92%"}, {"frequency_cm-1": 98, "symmetry": "E′", "kinetic_energy_and_motion": "Th 52%, Rh 37%"}, {"frequency_cm-1": 107, "symmetry": "E′", "kinetic_energy_and_motion": "Rh 72%, Th 27%"}, {"frequency_cm-1": 118, "symmetry": "E′", "kinetic_energy_and_motion": "Rh 85%"}, {"frequency_cm-1": 144, "symmetry": "E′", "kinetic_energy_and_motion": "Ga 71%"}, {"frequency_cm-1": 159, "symmetry": "E′", "kinetic_energy_and_motion": "Ga 80%, Rh 16%"}, {"frequency_cm-1": 161, "symmetry": "E″", "kinetic_energy_and_motion": "Ga 100%"}, {"frequency_cm-1": 178, "symmetry": "A1′", "kinetic_energy_and_motion": "Ga 92%"}], "optical_modes_by_where_symmetry_allows_them": {"Raman": "2A1′ + 2E″", "infrared": "3A2″", "Raman and infrared": "6E′", "neither Raman nor infrared": "A1″ + 2A2′"}}, "ground_state": {"method": "r²SCAN", "program": "dft", "energy_above_hull_meV_per_atom": 0, "magnetic_order": "none"}, "notes_on_the_results": {"notes": ["In r²SCAN the crystal has no gap, so any laser would be in resonance.", "A separate calculation of its harmonic spectrum, by frozen waves, found no imaginary mode at its own wavevectors."]}, "run_times": {"this_property": ["r²SCAN DFPT Γ-point phonons with their ground state (9 atoms, 588 k-points): 23 min on 16 vCPUs (Intel Xeon)."]}}